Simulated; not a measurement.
{"formula": "LiNbCl6", "space_group": "R-3", "property": "point defect", "of": {"defect": "Ti on Nb's site"}, "method": {"name": "r²SCAN+rVV10 supercell at one k-point, searched from several starting structures in PBEsol, corrected for its size, and set against HSE06's band edges", "program": "VASP 6.6.1, with our DFT code for the band edges and the permittivity, and pydefect 0.10.1 for the correction", "known_error": "Twenty-four acceptors' levels were 0.26 eV from measured ones on average, and mostly too deep; formation energies were 0.5 eV off for Schottky and Frenkel pairs, nearly all in halides, and a like calculation of neutral oxygen vacancies was 0.8 eV off."}, "notes": ["Charges from +1 to −1 were calculated, in a supercell of 48 atoms whose images lie 10.9 Å apart. There, at one mean-value k-point, away from Γ, VASP relaxed eleven defect structures with PBEsol, and then, with r²SCAN+rVV10, the best at each charge that the defect held. A relaxation stops, often at its first step in the second functional, once it is predicted to gain under 4 meV more in the first or 8 meV in the second, and that gain is counted. One that runs out of steps may have up to 50 meV left. The size correction (after Kumagai and Oba) uses a static permittivity of 13.7 to 18.7 by axis.", "Where Ti has a partly filled d or f shell, its levels are less sure, since r²SCAN misplaces such a shell.", "The remaining notes are on the crystal's structure and ground state.", "The gap of a halide in r²SCAN+rVV10 is typically 25 to 35% too narrow, by our tests."], "caution": "Some of these results are doubtful; see the notes after them.", "values": {"host_band_gap_eV": 3.13, "stable_charges": [1, 0, -1], "transition_levels": [{"charges": "+1/0", "above_valence_band_eV": 0.94, "below_conduction_band_eV": 2.19}, {"charges": "0/-1", "above_valence_band_eV": 0.94, "below_conduction_band_eV": 2.19}], "formation_energy_with_fermi_level_at_valence_band_top_eV": {"+1": 0.85, "0": 1.78, "-1": 2.73}, "formation_energy_with_fermi_level_in_mid_gap_eV": 1.16, "growth_for_these_energies": {"favours_the_defect": "most", "chemical_potentials_from_elements_at_0_K_eV": {"Ti": -4.69, "Nb": -3.47}, "in_equilibrium_with": ["the phases into which the crystal would decompose, in its place", "Cl₂ gas at 1000 K and 1 bar", "solid NbCl₅ from the Materials Project", "solid TiCl₄ (structure by analogy)"]}, "unpaired_electrons": {"+1": 0, "0": 1, "-1": 0}, "capture_of_a_carrier": {"charge_before": 0, "captures": "electron", "zero_phonon_line_eV": 2.19, "relaxation_energy_eV": 1.46, "mean_phonon_energy_meV": 28, "huang_rhys_factor": 52.0, "classical_barrier_to_nonradiative_capture_eV": 0.09, "emission_peak_if_radiative_eV": 0.72, "emission_width_at_300_K_eV": 0.68}}, "structure": {"cell": {"a": 6.137, "c": 16.871}, "sites": [["Li", "3a", 0, 0, 0], ["Nb", "3b", 0, 0, 0.5], ["Cl", "18f", 0, 0.3153, 0.5805]], "relaxed_in": "r²SCAN+rVV10", "starting_structure": "a calculated one from the Alexandria database"}, "ground_state": {"method": "r²SCAN+rVV10", "program": "our DFT code", "energy_above_hull_meV_per_atom": 21, "magnetic_order": "none"}, "notes_on_the_results": {"notes": ["The perfect crystal gains by a distortion that a defect or a carrier set off in another calculation, so it is probably unstable at 0 K, and these numbers are for the undistorted form.", "Aligned by the mean electrostatic potential, HSE06's valence-band top lies 0.51 eV below r²SCAN+rVV10's, and its conduction-band bottom 0.28 eV above r²SCAN+rVV10's, whose gap is 2.33 eV with the supercell's settings. Unless it is said below, a deep level stays put while those edges move, so its depth changes by that edge's shift.", "At a charge of −1, it has 6 Cl at 2.35 Å, where Nb had 6 Cl at 2.36 Å. At a charge of 0, with one unpaired electron and 91% of the atoms' spin on two Cl, it has 6 Cl at 2.25 to 2.49 Å, where Nb had 6 Cl at 2.36 Å, and lies 0.3 Å off the site. At a charge of +1, it has 4 Cl at 2.17 to 2.27 Å, where Nb had 6 Cl at 2.36 Å (of which 2 Cl are now 2.73 Å away), and lies 0.6 Å off the site, and one Cl atom has moved 1.0 Å off its site, and two Cl have formed a bond of 2.00 Å.", "These energies put the crystal 21 meV per atom above its competing phases of other formulas, which is within the functional's error, so it is taken as level with them, which narrows the chemical potentials' range or fixes them.", "At a charge of 0 the defect can capture an electron from the conduction-band bottom, which frees 2.19 eV. The atoms then move, by 4.7 amu^½ Å in mass-weighted distance, and give 1.46 eV to phonons, so the emission peaks at 0.72 eV. Of that relaxation, 0.30 eV is the correction for the cell's size, mostly for the ions' polarisation beyond it. The motion and its forces are only those within the cell. By the forces that set off that motion, the phonons' mean energy is 28 meV, and so the Huang–Rhys factor is 52. That makes the band 0.48 eV wide at half its height in the cold, and 0.68 eV at 300 K. The two states' parabolas cross 0.09 eV up, which is the classical barrier to capture without light. Any error in HSE06's gap passes into these energies. Stiff modes rule the phonons' mean energy, so the Huang–Rhys factor is a lower bound. The electron is taken from its band's edge, though by this method it first traps itself in this crystal, by 0.26 eV, which would lower the zero-phonon line by as much. In our tests in GaN, this method's emission peaks were 0.15 to 0.9 eV too low.", "Cl₂ is taken as no richer than at 1000 K and 1 bar, and all else is at 0 K. With the Fermi level less than 0.40 eV below the conduction-band bottom its energy is below zero, so it would form until it had pushed the Fermi level back.", "The charge 0 is stable by only 0.01 eV, which is within this method's error, so it may not be stable at all. This Ti has no valence electron left to give once the defect's charge is −1, so at +1 the further holes are on the host's atoms. Only the nearest neighbours are listed, so longer bonds may be left out. HSE06 often makes so wide a gap too narrow, by a few tenths of an eV or, in the widest, by over 2 eV, so levels may lie further from one edge or both than is given, and one just inside the true gap may be missed. The edges' error also passes into the formation energies of charged states, and of those with a shallow or localised carrier."]}, "run_times": {"this_property": ["Our DFT code, r²SCAN single point, 2 runs (8 atoms): 3 s (4×4×4 k-mesh) and 5 s (6×6×6 k-mesh) on 4 vCPUs (Intel Xeon).", "Our DFT code, r²SCAN single point with band energies, 4 runs (8 atoms): from 4 s (4×4×4 k-mesh, bands at 26 k-points) to 5 s (4×4×4 k-mesh, bands at 30 k-points) on 4 vCPUs (Intel Xeon), summing to 18 s.", "Our DFT code, HSE06 single point with band energies (8 atoms, 4×4×4 k-mesh, bands at 3 k-points): 22 s on 16 vCPUs (AMD EPYC).", "Our DFT code, r²SCAN DFPT Γ-point phonons, permittivity and Born charges with their ground state (8 atoms, 98 k-points, further k-points of its own for the field's response): 18 s on 16 vCPUs (AMD EPYC).", "pydefect, finite-size charge corrections, 13 runs: 2 to 3 s each on 4 vCPUs (AMD EPYC), summing to 27 s.", "Its runs, timed or not, include those on the perfect crystal, and any on an element, but not those behind its hull of competing phases."]}}